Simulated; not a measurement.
{"series": "on several surfaces: HfCp₂Cl₂ binds at X–H and loses Cl as HCl", "what_changes": "the surface", "about": "These values are gathered from the members' own records, and the series may have further members that aren't given here. A pair of members is compared in the methods that have both. The methods disagree on it if two put it in opposite orders, each by more than any stated margin, and it's otherwise too close to tell if one is within that margin. Signs are counted likewise. A percentage is null where the mean size is within the margin. Agreement between methods doesn't show that they're right.", "quantities": [{"quantity": "the largest rise on the whole way from the reactants to the products, any desorption included, in eV", "methods_and_checks": ["Plane-wave PAW DFT on slabs in the DFT code, with no zero-point terms. A learned potential proposed the structures, r²SCAN+rVV10 converged them, and any other method is a single point on those. This sort of step missed our check against measurements. Against 4 measured apparent activation energies, of silanes with silica's OH and of water with Al–CH₃, with zero-point terms added, r²SCAN+rVV10 was off by 0.27 eV on average (31% of their mean size), and too low in 2. On the same structures the error was 0.26 eV (30%) in HSE06-D3(BJ), 0.28 eV (33%) in rev-vdW-DF2, 0.48 eV (56%) in RPBE. Of 5 differences over 0.3 eV between those cases, r²SCAN+rVV10 had the right sign in 3, and was off by 0.45 eV (55%) on average. One reference was measured in supercritical CO₂, and one is our slope through two measured rates. No barrier of a metal precursor, or on a nitride, was checked. As a rough test of energies, one molecule's ligand exchanges in r²SCAN+rVV10 released this share of a whole cycle's measured heat, which includes the film's condensation: 72% for Al₂O₃. RPBE has no dispersion term, so can put a state that dispersion binds, as it does a large adsorbed molecule, far too high. The methods' agreement is therefore also counted without it."], "members": [{"member": "hydroxylated monoclinic HfO₂(-111), with 2.3 terminal OH and 2.3 bridging OH per nm²", "note": "No saddle was found. Its own record lists a doubt. Its path starts with one bond already parted, for which no saddle was located.", "r²SCAN+rVV10": 1.7, "HSE06-D3(BJ)": 1.77, "rev-vdW-DF2": 1.49, "RPBE": 0.78, "ωB97M-V": 1.76}, {"member": "α-cristobalite SiO₂(101) with 4.9 single silanols per nm²", "r²SCAN+rVV10": 0.64, "HSE06-D3(BJ)": 0.63, "rev-vdW-DF2": 0.63, "RPBE": 1.24, "ωB97M-V": 0.59}], "agreement": {"margin": 0.03, "all methods but RPBE": {"on_each_member's_sign": {"agree": 2, "disagree": 0}, "on_each_pair's_order": {"agree": 1, "disagree": 0}}, "all methods": {"on_each_member's_sign": {"agree": 2, "disagree": 0}, "on_each_pair's_order": {"agree": 0, "disagree": 1}}, "HSE06-D3(BJ) against r²SCAN+rVV10": {"on_each_member's_sign": {"agree": 2, "disagree": 0}, "on_each_pair's_order": {"agree": 1, "disagree": 0}, "mean_difference": 0.03, "mean_absolute_difference_as_percent_of_the_mean_size": 3.4, "mean_absolute_difference_in_changes_between_members_as_percent_of_their_mean_size": 7.5}, "rev-vdW-DF2 against r²SCAN+rVV10": {"on_each_member's_sign": {"agree": 2, "disagree": 0}, "on_each_pair's_order": {"agree": 1, "disagree": 0}, "mean_difference": -0.11, "mean_absolute_difference_as_percent_of_the_mean_size": 9.4, "mean_absolute_difference_in_changes_between_members_as_percent_of_their_mean_size": 18.9}, "ωB97M-V against r²SCAN+rVV10": {"on_each_member's_sign": {"agree": 2, "disagree": 0}, "on_each_pair's_order": {"agree": 1, "disagree": 0}, "mean_difference": 0.005, "mean_absolute_difference_as_percent_of_the_mean_size": 4.7, "mean_absolute_difference_in_changes_between_members_as_percent_of_their_mean_size": 10.4}, "RPBE against r²SCAN+rVV10": {"on_each_member's_sign": {"agree": 2, "disagree": 0}, "on_each_pair's_order": {"agree": 0, "disagree": 1}, "mean_difference": -0.16, "mean_absolute_difference_as_percent_of_the_mean_size": 65.0, "mean_absolute_difference_in_changes_between_members_as_percent_of_their_mean_size": 143.4}}}, {"quantity": "the reaction energy, in eV", "methods_and_checks": ["Plane-wave PAW DFT on slabs in the DFT code, with no zero-point terms. A learned potential proposed the structures, r²SCAN+rVV10 converged them, and any other method is a single point on those. This sort of step missed our check against measurements. Against 4 measured apparent activation energies, of silanes with silica's OH and of water with Al–CH₃, with zero-point terms added, r²SCAN+rVV10 was off by 0.27 eV on average (31% of their mean size), and too low in 2. On the same structures the error was 0.26 eV (30%) in HSE06-D3(BJ), 0.28 eV (33%) in rev-vdW-DF2, 0.48 eV (56%) in RPBE. Of 5 differences over 0.3 eV between those cases, r²SCAN+rVV10 had the right sign in 3, and was off by 0.45 eV (55%) on average. One reference was measured in supercritical CO₂, and one is our slope through two measured rates. No barrier of a metal precursor, or on a nitride, was checked. As a rough test of energies, one molecule's ligand exchanges in r²SCAN+rVV10 released this share of a whole cycle's measured heat, which includes the film's condensation: 72% for Al₂O₃. RPBE has no dispersion term, so can put a state that dispersion binds, as it does a large adsorbed molecule, far too high. The methods' agreement is therefore also counted without it."], "members": [{"member": "hydroxylated monoclinic HfO₂(-111), with 2.3 terminal OH and 2.3 bridging OH per nm²", "note": "Its own record lists a doubt.", "r²SCAN+rVV10": -0.72, "HSE06-D3(BJ)": -1.01, "rev-vdW-DF2": -0.56, "RPBE": 0.55, "ωB97M-V": -0.8}, {"member": "α-cristobalite SiO₂(101) with 4.9 single silanols per nm²", "r²SCAN+rVV10": -0.51, "HSE06-D3(BJ)": -0.63, "rev-vdW-DF2": -0.42, "RPBE": 0.41, "ωB97M-V": -0.58}], "agreement": {"margin": 0.03, "all methods but RPBE": {"on_each_member's_sign": {"agree": 2, "disagree": 0}, "on_each_pair's_order": {"agree": 1, "disagree": 0}}, "all methods": {"on_each_member's_sign": {"agree": 0, "disagree": 2}, "on_each_pair's_order": {"agree": 0, "disagree": 1}}, "HSE06-D3(BJ) against r²SCAN+rVV10": {"on_each_member's_sign": {"agree": 2, "disagree": 0}, "on_each_pair's_order": {"agree": 1, "disagree": 0}, "mean_difference": -0.205, "mean_absolute_difference_as_percent_of_the_mean_size": 33.3, "mean_absolute_difference_in_changes_between_members_as_percent_of_their_mean_size": 81.0}, "rev-vdW-DF2 against r²SCAN+rVV10": {"on_each_member's_sign": {"agree": 2, "disagree": 0}, "on_each_pair's_order": {"agree": 1, "disagree": 0}, "mean_difference": 0.125, "mean_absolute_difference_as_percent_of_the_mean_size": 20.3, "mean_absolute_difference_in_changes_between_members_as_percent_of_their_mean_size": 33.3}, "ωB97M-V against r²SCAN+rVV10": {"on_each_member's_sign": {"agree": 2, "disagree": 0}, "on_each_pair's_order": {"agree": 1, "disagree": 0}, "mean_difference": -0.075, "mean_absolute_difference_as_percent_of_the_mean_size": 12.2, "mean_absolute_difference_in_changes_between_members_as_percent_of_their_mean_size": 4.8}, "RPBE against r²SCAN+rVV10": {"on_each_member's_sign": {"agree": 0, "disagree": 2}, "on_each_pair's_order": {"agree": 0, "disagree": 1}, "mean_difference": 1.09, "mean_absolute_difference_as_percent_of_the_mean_size": 178.0, "mean_absolute_difference_in_changes_between_members_as_percent_of_their_mean_size": 166.7}}}]}